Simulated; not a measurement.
{"formula": "Ni4IrGa5", "space_group": "P4/mmm", "property": "orbital make-up of the electronic states", "method": {"name": "r²SCAN, with Löwdin's projections of the states", "program": "our DFT code", "known_error": "In our tests on 61 crystals, our DFT code and VASP agreed within 0.05 eV on a centre and 1 point on a share nine times in ten, but another choice of orbitals often changes a share by 10 to 60% of itself, and typically moves a centre by 0.1 eV, or by 0.3 for an early metal's d and 0.7 for a metal's p."}, "notes": ["Our DFT code projects the states on free atoms' orbitals, made orthogonal by Löwdin's method, and our own script averages over energy, so counts and shares are approximate.", "A shell's centre is the mean energy of the middle 80% of its filled states, over all its element's atoms, and its marks are the means around their 10% and 90% points. Its count includes its share of the bonds, so a formally empty shell has one too.", "Energies are from the Fermi level, and states are counted down to −12 eV, or −17 for Ga 4s and Ga 4p. A shell may have gaps between its marks, so its centre is a mean and needn't be a level. Weight in a distant band can pull a mark far out, and the centre too.", "Densities of states are of both spins, and are converged to about 5%, except beside narrow peaks and in dips. Those at the Fermi level are averaged over about 0.1 eV, so beside a steep edge they take in its tail.", "The rest of the states lies in shells that aren't named, such as most elements' outer s, or in no orbital, as between the atoms. Most metals' empty p shells aren't projected on, so their neighbours' counts and shares take in part of that weight.", "These states are calculated without spin–orbit coupling, which would split Ir 5d."], "structure": {"cell": {"a": 2.91, "c": 14.559}, "sites": [["Ni", "2g", 0, 0, 0.2079], ["Ni", "2g", 0, 0, 0.403], ["Ir", "1a", 0, 0, 0], ["Ga", "1d", 0.5, 0.5, 0.5], ["Ga", "2h", 0.5, 0.5, 0.1108], ["Ga", "2h", 0.5, 0.5, 0.3056]], "relaxed_in": "r²SCAN", "starting_structure": "a calculated one from the Alexandria database"}, "values": {"filled_shells": {"Ni 3d": {"electrons_per_atom": 8.9, "centre_eV": -2.19, "lower_mark_eV": -3.9, "upper_mark_eV": -1.0}, "Ir 5d": {"electrons_per_atom": 8.1, "centre_eV": -3.42, "lower_mark_eV": -6.4, "upper_mark_eV": -1.4}, "Ga 4s": {"electrons_per_atom": 1.0, "centre_eV": -8.05, "lower_mark_eV": -11.1, "upper_mark_eV": -4.4}, "Ga 4p": {"electrons_per_atom": 2.4, "centre_eV": -4.93, "lower_mark_eV": -9.5, "upper_mark_eV": -1.5}}, "states_at_the_fermi_level_per_eV_per_atom": 0.38, "mean_states_per_eV_per_atom_in_ranges_from_the_fermi_level": {"−1.5 to 0 eV": 0.58, "−0.3 to 0 eV": 0.45, "0 to 0.3 eV": 0.34, "0 to 1.5 eV": 0.29}, "shares_at_the_fermi_level_percent": {"Ni 3d": 52, "Ga 4p": 27, "Ir 5d": 9, "Ga 4s": 6, "the rest": 7}, "states_at_the_fermi_level_per_eV_per_atom_of_its_element": {"Ni 3d": 0.5, "Ir 5d": 0.33, "Ga 4s": 0.045, "Ga 4p": 0.21}}, "ground_state": {"method": "r²SCAN", "program": "our DFT code", "energy_above_hull_meV_per_atom": 53, "magnetic_order": "none"}, "notes_on_the_results": {"notes": ["Within 1.5 eV of the Fermi level the density of states, per eV and atom and averaged over about 0.1 eV, is highest (1.62) at the lower end of that range. Within 1.5 eV of the Fermi level it is lowest (0.24) at +1.45 eV."]}, "run_times": {"this_property": ["Our DFT code, r²SCAN single point with density of states (10 atoms, 432 k-points, 2,420-point k-mesh for the density of states): 29 s on 16 vCPUs (AMD EPYC)."]}}